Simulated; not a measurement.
{"formula": "Ba2CaAl2As4", "space_group": "C2/m", "property": "point defect", "of": {"defect": "As vacancy", "site": ["As", "4i", 0.475, 0, 0.2502]}, "method": {"name": "r²SCAN+rVV10 supercell at one k-point, searched from several starting structures in PBEsol, corrected for its size, and set against HSE06's band edges", "program": "VASP 6.6.1, with our DFT code for the band edges and the permittivity, and pydefect 0.10.1 for the correction", "known_error": "Seven anion vacancies' levels were 0.6 eV from measured ones on average; formation energies were 0.5 eV off for Schottky and Frenkel pairs, nearly all in halides, and a like calculation of neutral oxygen vacancies was 0.8 eV off."}, "caution": "Some of these results are doubtful; see the notes after them.", "values": {"host_band_gap_eV": 0.84, "stable_charges": [1, 0], "further_charges_may_be_stable": true, "transition_levels": [{"charges": "+1/0", "above_valence_band_eV": 0.82, "below_conduction_band_eV": 0.02, "kind": "shallow donor"}], "formation_energy_with_fermi_level_at_valence_band_top_eV": {"+1": 0.15, "0": 0.97}, "formation_energy_with_fermi_level_in_mid_gap_eV": 0.57, "growth_for_these_energies": {"favours_the_defect": "most", "chemical_potentials_from_elements_at_0_K_eV": {"As": -1.47}, "in_equilibrium_with": ["elemental Al", "solid Ca₃Al₂As₄ (structure by analogy)", "solid Ca₃AlAs₃ from the Materials Project"]}, "opposite_growth": {"chemical_potentials_from_elements_at_0_K_eV": {"As": -0.21}, "in_equilibrium_with": ["solid Ba₃Al₂As₄ from the Materials Project", "solid BaAs₂ from the Materials Project", "solid Ba₃Al₃As₅ from the Materials Project"], "adds_to_formation_energy_eV": 1.26}}, "structure": {"cell": {"a": 15.914, "b": 4.129, "c": 7.767, "beta": 109.65}, "sites": [["Ba", "4i", 0.1235, 0, 0.5445], ["Ca", "2a", 0, 0, 0], ["Al", "4i", 0.3296, 0, 0.0231], ["As", "4i", 0.2106, 0, 0.181], ["As", "4i", 0.475, 0, 0.2502]], "relaxed_in": "r²SCAN+rVV10", "starting_structure": "a calculated one from the Alexandria database"}, "ground_state": {"method": "r²SCAN+rVV10", "program": "our DFT code", "energy_above_hull_meV_per_atom": 5, "magnetic_order": "none"}, "notes_on_the_results": {"notes": ["Charges from +3 to +1 were calculated, in a supercell of 54 atoms whose images lie 11.0 Å apart. There, at one mean-value k-point, away from Γ, VASP relaxed five defect structures with PBEsol, and then, with r²SCAN+rVV10, the best at each charge that the defect held. A relaxation stops, often at its first step in the second functional, once it is predicted to gain under 4 meV more in the first or 8 meV in the second, and that gain is counted. One that runs out of steps may have up to 50 meV left. The size correction (after Kumagai and Oba) uses a static permittivity of 15.1 to 17.9 by axis. Of two sites it is on the one that is lowest at a charge of +3, by 1.31 eV in PBEsol. Its other charges were started only there, and on another site its levels may differ.", "Aligned by the mean electrostatic potential, HSE06's valence-band top lies 0.21 eV below r²SCAN+rVV10's, and its conduction-band bottom 0.09 eV above r²SCAN+rVV10's, whose gap is 0.53 eV with the supercell's settings. Unless it is said below, a deep level stays put while those edges move, so its depth changes by that edge's shift.", "The level (+1/0) is shallow: no supercell had that charge, and a hydrogen-like model with a calculated band mass of 0.31 free-electron masses binds it by roughly 0.015 eV.", "At a charge of +1, its nearest Al (at first 2.39 Å away) moves about 0.25 Å inwards.", "These energies put the crystal 5 meV per atom above its competing phases of other formulas, which is within the functional's error, so it is taken as level with them, which narrows the chemical potentials' range or fixes them.", "No run was made at a charge of 0, so a deeper state there isn't ruled out. No run was made at a negative charge, since the search stops where PBEsol shows no level of the defect's own for more electrons, so such a state isn't ruled out.", "The remaining notes are on the crystal's structure and ground state.", "At its size, the gap in r²SCAN+rVV10 is typically 20 to 40% too narrow, by our tests, and can be under half the real one."]}, "run_times": {"this_property": ["Our DFT code, r²SCAN single point, 2 runs (9 atoms): 9 s (48 k-points) and 16 s (160 k-points) on 4 vCPUs (AMD EPYC).", "Our DFT code, r²SCAN single point with band energies (9 atoms, 96 k-points, bands at 178 k-points): 15 s on 16 vCPUs (AMD EPYC).", "Our DFT code, r²SCAN single point with band energies, 2 runs (9 atoms, 96 k-points): 19 s (bands at 32 k-points) and 19 s (bands at 26 k-points) on 4 vCPUs (AMD EPYC).", "Our DFT code, HSE06 single point with band energies (9 atoms, 80 k-points, bands at 2 k-points): 2.4 min on 16 vCPUs (AMD EPYC).", "Our DFT code, r²SCAN single point with band energies (9 atoms, 80 k-points, bands at 4 k-points): 10 s on 4 vCPUs (AMD EPYC).", "Our DFT code, r²SCAN DFPT Γ-point phonons, permittivity and Born charges with their ground state (9 atoms, 160 k-points, further k-points of its own for the field's response): 95 s on 16 vCPUs (AMD EPYC).", "pydefect, finite-size charge corrections, 6 runs: 2 s each on 4 vCPUs (AMD EPYC), summing to 12 s.", "Its runs, timed or not, include those on the perfect crystal, and any on an element, but not those behind its hull of competing phases."]}}